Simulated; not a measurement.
{"formula": "NaH3Se2O6", "space_group": "P2_1/c", "property": "the gap and the moments in HISS, a hybrid with two range separations", "method": {"name": "a middle-range hybrid, starting from the crystal as relaxed in r²SCAN", "program": "dft", "run_in": "HISS", "in_general": "HISS has exact exchange only at middle range (Lucero et al., 2012). Spin–orbit coupling and zero-point motion are left out. Allowing for those, in our tests it usually beat HSE06 in main-group semiconductors above 1.5 eV (tetrahedral ones mostly within 0.3), copper and silver halides, and wide-gap ionic crystals, though there it stays too narrow. Narrower gaps were too wide, and transition-metal oxides' by up to 3 eV. The DFT code gives the levels and the moments, and our own scripts find the band edges among them.", "caveats": ["The authors of HISS fitted its three parameters partly to the band gaps of a small set of solids, and this crystal may have been among them.", "In the real crystal, each H lies in one of two places at random. Here a third of them lie midway between those places, and the rest in one of them."]}, "notes": ["The DFT code calculated the crystal as relaxed in r²SCAN, with no atom moved, in HISS, which has exact exchange only at middle range, on PBE: at most 36%, where two electrons are 0.8 Å apart, and none where they meet or are far apart."], "values": {"band_gap_by_HISS_in_eV": 6.54, "excess_of_the_least_direct_gap_over_the_band_gap_by_HISS_in_eV": 0.16}, "structure": {"cell": {"a": 5.804, "b": 4.853, "c": 11.564, "beta": 118.19}, "sites": [["Na", "2a", 0, 0, 0], ["H", "2b", 0.5, 0, 0], ["H", "4e", 0.2774, 0.0424, 0.6653], ["Se", "4e", 0.3274, 0.6195, 0.832], ["O", "4e", 0.1463, 0.7089, 0.1936], ["O", "4e", 0.332, 0.6741, 0.4531], ["O", "4e", 0.3519, 0.2099, 0.6415]], "relaxed_in": "r²SCAN", "starting_structure": "a calculated one from the Materials Cloud three-dimensional crystals database, as copied in the data set Massive Atomic Diversity"}, "notes_on_the_results": {"notes": ["Band gap (HISS): 6.54 eV, indirect, from the zone-boundary point k = (0, 0.5, 0.5) to a point near k = (0.5, 0.2, 0). The least direct gap is 6.70 eV, at a point near k = (0.5, 0.24, 0). r²SCAN's own gap is 4.75 eV, and its least direct gap is 4.90 eV. Here k is in the reciprocal axes of the conventional cell."]}, "run_times": {"this_calculation": ["HISS single point with band energies (24 atoms, 16 k-points, bands at 6 k-points): 2.6 min on 16 vCPUs (Intel Xeon)."]}}